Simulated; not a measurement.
{"formula": "YPd2Ge2", "space_group": "I4/mmm", "property": "Raman spectrum", "method": {"name": "harmonic modes at Γ, from force constants by perturbation theory in r²SCAN", "program": "The DFT code, with our own scripts for the modes and their symmetries", "known_error": "In our tests on 8 metals, half of 23 measured Raman lines were met within 2.1%, but three were 13 to 15% off."}, "notes": ["Only a few kinds of bond are examined in naming a mode's motion, so it may also stretch others.", "The lines' areas aren't calculated.", "The k-points can move a metal's low modes far: in our tests a denser mesh raised one by half in one metal, and made a large imaginary one real in another."], "caution": "Some of these results are doubtful; see the notes after them.", "values": {"lines_allowed_by_symmetry": 4, "strongest_line_cm-1": null, "strongest_line_percent_of_area": null, "strongest_line_efficiency_1e-9_per_cm_per_sr": null, "total_efficiency_1e-9_per_cm_per_sr": null, "lines": [{"frequency_cm-1": 80, "symmetry": "Eg", "kinetic_energy_and_motion": "Pd 60%, Ge 40%"}, {"frequency_cm-1": 100, "symmetry": "B1g", "kinetic_energy_and_motion": "Pd 100%"}, {"frequency_cm-1": 211, "symmetry": "Eg", "kinetic_energy_and_motion": "Ge 60%, Pd 40%; stretches Pd–Ge"}, {"frequency_cm-1": 264, "symmetry": "A1g", "kinetic_energy_and_motion": "Ge 100%; stretches Ge–Ge and Pd–Ge"}], "optical_modes_by_where_symmetry_allows_them": {"Raman": "A1g + B1g + 2Eg", "infrared": "2A2u + 2Eu"}}, "structure": {"cell": {"a": 4.233, "c": 10.152}, "sites": [["Y", "2a", 0, 0, 0], ["Pd", "4d", 0, 0.5, 0.25], ["Ge", "4e", 0, 0, 0.3806]], "relaxed_in": "r²SCAN", "starting_structure": "a calculated one from the Open Quantum Materials Database"}, "ground_state": {"method": "r²SCAN", "program": "dft", "energy_above_hull_meV_per_atom": 0, "magnetic_order": "none"}, "notes_on_the_results": {"notes": ["In r²SCAN the crystal has no gap, so any laser would be in resonance.", "A separate calculation of its harmonic spectrum, by frozen waves, found no imaginary mode at its own wavevectors.", "The remaining notes are on the crystal's structure and ground state.", "Learned potentials relaxed some other structures of this formula and put them higher, and DFT didn't calculate them, so one may still be lower."]}, "run_times": {"this_property": ["r²SCAN DFPT Γ-point phonons with their ground state (5 atoms, 972 k-points): 2.0 min on 16 vCPUs (AMD EPYC)."]}}